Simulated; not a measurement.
{"formula": "Sc4AsTe2S", "space_group": "P2/m", "property": "optical response and colour of a metal", "method": {"name": "r²SCAN", "program": "dft", "known_error": "In our tests on 21 metals, its reflectance near 633 nm missed the measured one by 4 percentage points in the median, but by 19 to 28 in copper, TiN and AuAl₂, and in an earlier test by 38 in VN."}, "notes": ["The spectrum is that of independent particles, without local fields or spin–orbit coupling. The free electrons' damping isn't calculated, but taken as 0.1 eV. The transitions between bands are smeared by 0.1 eV, and their lifetimes, which would smooth peaks and dips, are left out.", "A reflectance is a flat surface's at normal incidence, and the colour is that of its mirror reflection in daylight. They and ε are means over polarisations. The film is free-standing and has that mean ε, and the sunlight is AM1.5G. The sphere is far smaller than the wavelength, and a value for a range is a mean over photon energy. The dip is the lowest clear local minimum from 390 to 750 nm, and its place is only rough.", "The lowest plasmon is taken as the first energy at which ε₁ rises through zero with an ε₂ under 2, or under 5 if that zero is sharp. The strongest peak of energy loss can lie far higher. Over 8 eV ε₁ often grazes zero, so the plasmon can be many eV wide, and another zero could have counted. Its energy hasn't been tested against measurement."], "values": {"unscreened_plasma_energy_of_free_electrons_eV": 3.16, "least_unscreened_plasma_energy_over_polarisations_eV": 2.04, "polarisation_of_plasmon_and_onset": "in the direction in which the crystal conducts best", "lowest_plasmon_eV": 17.49, "interband_onset_eV": null, "reflectance_percent": {"450 nm": 27, "550 nm": 31, "633 nm": 37, "650 nm": 38}, "permittivity_at_633_nm": {"ε1": 1.9, "ε2": 10}, "dip_in_reflectance": {"wavelength_nm": 470, "reflectance_percent": 27}, "interband_ε2": {"0.5 eV": 42, "0.75 eV": 12, "1 eV": 5.7, "1.25 eV": 6.1, "1.5 eV": 11, "2 eV": 9.4, "3 eV": 6.7, "5 eV": 8.1}, "colour_CIELAB": {"L*": 63, "a*": 5, "b*": 6, "C*": 8}, "sunlight_absorbed_by_an_opaque_piece_percent": 57, "daylight_through_a_10_nm_film_percent": 48, "width_of_hyperbolic_range_eV": 0.51, "absorption_of_a_small_sphere_in_water_um2_per_um3": {"400 to 700 nm": 16, "700 to 1350 nm": 11}, "mean_interband_ε2_from_800_to_2500_nm": 12}, "structure": {"cell": {"a": 6.792, "b": 3.931, "c": 7.01, "beta": 108.93}, "sites": [["Sc", "2m", 0.2705, 0, 0.7956], ["Sc", "2n", 0.241, 0.5, 0.2087], ["As", "1a", 0, 0, 0], ["Te", "1f", 0, 0.5, 0.5], ["Te", "1g", 0.5, 0, 0.5], ["S", "1e", 0.5, 0.5, 0]], "relaxed_in": "r²SCAN", "starting_structure": "a calculated one from the Alexandria database"}, "ground_state": {"method": "r²SCAN", "program": "dft", "energy_above_hull_meV_per_atom": 50, "magnetic_order": "none"}, "notes_on_the_results": {"notes": ["The free electrons' plasma energy is 3.16 eV (3.7 along a, 3.5 along b and 2.0 perpendicular to the ab plane). The plasmon is given for light polarised in the direction in which the crystal conducts best. That polarisation's ε₁ first rises through zero at 1.45 eV, but with an ε₂ of 6.8 that is too damped to count as a plasmon. The lowest zero that is sharp, or has little loss, is the plasmon at 17.49 eV.", "Up to 8 eV, the mean ε₂ of the transitions between bands has local peaks of 13 at 1.7 eV and 9.5 at 4.1 eV. For light polarised in the direction in which the crystal conducts best, the ε₂ of the transitions between bands is already over 1 at 0.3 eV, the lowest energy that is looked at, so no onset is given. A clear window, in which it stays under 1 just above the plasmon, is looked for only where the plasmon lies under 5 eV.", "At 633 nm, by axis, ε is 1.6 + 16i at 30° from c, 2.0 + 7.3i at 11° from a and 2.2 + 7.1i along b. Depending on the polarisation, the reflectance runs from 32 to 48%, a contrast of 17 points by the unrounded values.", "Between 0.5 and 5 eV, a small sphere of it in water absorbs with its most prominent peak at 1.26 eV, where its cross-section for each volume is 15 μm² per μm³ and ε is −2.6 + 5.9i for the polarisation that absorbs most. By 5 eV that cross-section has risen further, to 50. The sphere's plasmon needs ε₁ near −3.5 and a small ε₂.", "From 0.66 eV to 1.17 eV the crystal is hyperbolic: ε₁ is negative for one polarisation and positive for another, and in both larger in size than ε₂. The loss matters least at 0.84 eV, where ε is −25 + 11i along b and 12 + 4.2i perpendicular to the ab plane. Its lower end is set by the positive ε₁, and just beyond it ε is 5.6 + 6.0i perpendicular to the ab plane. Its upper end is set by the negative ε₁, and just beyond it ε is −6.2 + 6.5i along a."]}, "run_times": {"this_property": ["r²SCAN single point with independent-particle optics (8 atoms, 336 k-points, 168-point k-mesh for the optics, 120 bands, k·p interpolation between the k-points): 3.7 min on 4 vCPUs (Intel Xeon)."]}}